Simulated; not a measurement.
{"series": "A molecule breaks one of a surface atom's bonds (the etchant: HF; the proton's relay: NH₃; the surface: α-quartz SiO₂(10-10) with 7.6 vicinal silanols per nm²; the site: 1; the atom's end groups at first: F; the kind of bond: one to the solid; the earlier steps' gas: HF)", "what_changes": "the number of earlier steps on that atom", "about": "These values are gathered from the members' own records, and the series may have further members that aren't given here. A pair of members is compared in the methods that have both. The methods disagree on it if two put it in opposite orders, each by more than any stated margin, and it's otherwise too close to tell if one is within that margin. Signs are counted likewise. A percentage is null where the mean size is within the margin. Agreement between methods doesn't show that they're right.", "quantities": [{"quantity": "the barrier from the lowest earlier minimum on the surface to the saddle, in eV", "methods_and_checks": ["Plane-wave PAW DFT on slabs in VASP 6.6.1, with no zero-point terms. A learned potential proposed the structures, r²SCAN+rVV10 converged them, and any other method is a single point on those. Where 17 saddles from the same search were set against experiments, mostly for small molecules on silicon and metals, r²SCAN+rVV10's energy from the gas was off by 0.38 eV on average (70% of their mean size), and too low in 16. Against seven measured activation energies of eliminations from silanes, halodisilanes and germanes in the gas, r²SCAN+rVV10 with zero-point terms was off by 0.18 eV on average (8%), and missed our mark on the changes between like reactions (0.28 eV off, or about 100% of their mean size). On those molecules ωB97M-V (7%) and CCSD(T) (5%) met our marks. The highest step of one atom's removal didn't predict the measured activation energies of eight whole etches of Si and SiO₂, and missed our mark. Three of those, all by halogens or their atoms, had a stage for which no path to a stable product was found, and the other five were off by 0.8 eV on average (about 80%). These checks, and any counts of repeated searches, are from calculations in our DFT code, another code. The quickest 26 of 28 steps that were searched afresh in both codes had the same sort of outcome, though in one a search found only a part of the path. Their r²SCAN+rVV10 barriers and other energies differed by a mean 0.018 eV (under 2%), and by at most 0.05 eV but for two reaction energies (0.13 and 0.28 eV), whose searches probably found different products. The other 2 weren't compared. RPBE has no dispersion term, so can put a state that dispersion binds, as it does a large adsorbed molecule, far too high. The methods' agreement is therefore also counted without it. A value “on a cluster” is a hybrid's on the slab, corrected to the named method on a cluster that is cut from it, and so isn't independent of that hybrid's."], "members": [{"member": "0, (*O)₃SiF, bond to *O (a back bond)", "note": "Its own record lists a doubt. In its adsorbed complex a proton is shared or has passed to a base.", "r²SCAN+rVV10": 1.75, "CCSD(T) on a cluster": 1.88, "HSE06-D3(BJ)": 1.95, "rev-vdW-DF2": 1.89, "RPBE": 2.18, "ωB97M-V on a cluster": 1.86}, {"member": "1, (*O)₂SiF₂, bond to *O (a back bond)", "note": "Its own record lists a doubt. In its adsorbed complex a proton is shared or has passed to a base.", "r²SCAN+rVV10": 1.02, "CCSD(T) on a cluster": 1.1, "HSE06-D3(BJ)": 1.18, "rev-vdW-DF2": 1.1, "RPBE": 1.14, "ωB97M-V on a cluster": 1.1}, {"member": "2, (*O)SiF₃, bond to *O (a back bond)", "note": "Its own record lists a doubt. In its adsorbed complex a proton is shared or has passed to a base.", "r²SCAN+rVV10": 1.38, "CCSD(T) on a cluster": 1.48, "HSE06-D3(BJ)": 1.54, "rev-vdW-DF2": 1.42, "RPBE": 1.48, "ωB97M-V on a cluster": 1.42}], "agreement": {"margin": 0.03, "all methods but CCSD(T) on a cluster and RPBE and ωB97M-V on a cluster": {"on_each_member's_sign": {"agree": 3, "disagree": 0}, "on_each_pair's_order": {"agree": 3, "disagree": 0}}, "all methods": {"on_each_member's_sign": {"agree": 3, "disagree": 0}, "on_each_pair's_order": {"agree": 3, "disagree": 0}}, "HSE06-D3(BJ) against r²SCAN+rVV10": {"on_each_member's_sign": {"agree": 3, "disagree": 0}, "on_each_pair's_order": {"agree": 3, "disagree": 0}, "mean_difference": 0.173, "mean_absolute_difference_as_percent_of_the_mean_size": 12.5, "mean_absolute_difference_in_changes_between_members_as_percent_of_their_mean_size": 5.5}, "rev-vdW-DF2 against r²SCAN+rVV10": {"on_each_member's_sign": {"agree": 3, "disagree": 0}, "on_each_pair's_order": {"agree": 3, "disagree": 0}, "mean_difference": 0.0867, "mean_absolute_difference_as_percent_of_the_mean_size": 6.3, "mean_absolute_difference_in_changes_between_members_as_percent_of_their_mean_size": 13.7}, "CCSD(T) on a cluster against r²SCAN+rVV10": {"on_each_member's_sign": {"agree": 3, "disagree": 0}, "on_each_pair's_order": {"agree": 3, "disagree": 0}, "mean_difference": 0.103, "mean_absolute_difference_as_percent_of_the_mean_size": 7.5, "mean_absolute_difference_in_changes_between_members_as_percent_of_their_mean_size": 6.8}, "RPBE against r²SCAN+rVV10": {"on_each_member's_sign": {"agree": 3, "disagree": 0}, "on_each_pair's_order": {"agree": 3, "disagree": 0}, "mean_difference": 0.217, "mean_absolute_difference_as_percent_of_the_mean_size": 15.7, "mean_absolute_difference_in_changes_between_members_as_percent_of_their_mean_size": 45.2}, "ωB97M-V on a cluster against r²SCAN+rVV10": {"on_each_member's_sign": {"agree": 3, "disagree": 0}, "on_each_pair's_order": {"agree": 3, "disagree": 0}, "mean_difference": 0.0767, "mean_absolute_difference_as_percent_of_the_mean_size": 5.5, "mean_absolute_difference_in_changes_between_members_as_percent_of_their_mean_size": 9.6}}}, {"quantity": "the largest rise on the whole way from the reactants to the products, any desorption included, in eV", "methods_and_checks": ["Plane-wave PAW DFT on slabs in VASP 6.6.1, with no zero-point terms. A learned potential proposed the structures, r²SCAN+rVV10 converged them, and any other method is a single point on those. Where 17 saddles from the same search were set against experiments, mostly for small molecules on silicon and metals, r²SCAN+rVV10's energy from the gas was off by 0.38 eV on average (70% of their mean size), and too low in 16. Against seven measured activation energies of eliminations from silanes, halodisilanes and germanes in the gas, r²SCAN+rVV10 with zero-point terms was off by 0.18 eV on average (8%), and missed our mark on the changes between like reactions (0.28 eV off, or about 100% of their mean size). On those molecules ωB97M-V (7%) and CCSD(T) (5%) met our marks. The highest step of one atom's removal didn't predict the measured activation energies of eight whole etches of Si and SiO₂, and missed our mark. Three of those, all by halogens or their atoms, had a stage for which no path to a stable product was found, and the other five were off by 0.8 eV on average (about 80%). These checks, and any counts of repeated searches, are from calculations in our DFT code, another code. The quickest 26 of 28 steps that were searched afresh in both codes had the same sort of outcome, though in one a search found only a part of the path. Their r²SCAN+rVV10 barriers and other energies differed by a mean 0.018 eV (under 2%), and by at most 0.05 eV but for two reaction energies (0.13 and 0.28 eV), whose searches probably found different products. The other 2 weren't compared. RPBE has no dispersion term, so can put a state that dispersion binds, as it does a large adsorbed molecule, far too high. The methods' agreement is therefore also counted without it. A value “on a cluster” is a hybrid's on the slab, corrected to the named method on a cluster that is cut from it, and so isn't independent of that hybrid's."], "members": [{"member": "0, (*O)₃SiF, bond to *O (a back bond)", "note": "Its own record lists a doubt. In its adsorbed complex a proton is shared or has passed to a base. It includes the relay's own desorption. In r²SCAN+rVV10 its surface after the step lies 0.44 eV above the lowest product found, so a better way to the gas may need up to that much less.", "r²SCAN+rVV10": 2.12, "CCSD(T) on a cluster": 2.03, "HSE06-D3(BJ)": 2.21, "rev-vdW-DF2": 2.26, "RPBE": 2.18, "ωB97M-V on a cluster": 2.08}, {"member": "1, (*O)₂SiF₂, bond to *O (a back bond)", "note": "Its own record lists a doubt. In its adsorbed complex a proton is shared or has passed to a base. It includes the relay's own desorption. In r²SCAN+rVV10 its surface after the step lies 0.46 eV above the lowest product found, so a better way to the gas may need up to that much less.", "r²SCAN+rVV10": 1.62, "CCSD(T) on a cluster": 1.46, "HSE06-D3(BJ)": 1.65, "rev-vdW-DF2": 1.66, "RPBE": 1.14, "ωB97M-V on a cluster": 1.52}, {"member": "2, (*O)SiF₃, bond to *O (a back bond)", "note": "Its own record lists a doubt. In its adsorbed complex a proton is shared or has passed to a base. It includes the relay's own desorption. In r²SCAN+rVV10 its surface after the step lies 0.18 eV above the lowest product found, so a better way to the gas may need up to that much less.", "r²SCAN+rVV10": 1.74, "CCSD(T) on a cluster": 1.48, "HSE06-D3(BJ)": 1.61, "rev-vdW-DF2": 1.56, "RPBE": 1.48, "ωB97M-V on a cluster": 1.57}], "agreement": {"margin": 0.03, "all methods but CCSD(T) on a cluster and RPBE and ωB97M-V on a cluster": {"on_each_member's_sign": {"agree": 3, "disagree": 0}, "on_each_pair's_order": {"agree": 2, "disagree": 1}}, "all methods": {"on_each_member's_sign": {"agree": 3, "disagree": 0}, "on_each_pair's_order": {"agree": 2, "disagree": 1}}, "HSE06-D3(BJ) against r²SCAN+rVV10": {"on_each_member's_sign": {"agree": 3, "disagree": 0}, "on_each_pair's_order": {"agree": 2, "disagree": 1}, "mean_difference": -0.00333, "mean_absolute_difference_as_percent_of_the_mean_size": 4.6, "mean_absolute_difference_in_changes_between_members_as_percent_of_their_mean_size": 44.0}, "rev-vdW-DF2 against r²SCAN+rVV10": {"on_each_member's_sign": {"agree": 3, "disagree": 0}, "on_each_pair's_order": {"agree": 2, "disagree": 1}, "mean_difference": 0.0, "mean_absolute_difference_as_percent_of_the_mean_size": 6.6, "mean_absolute_difference_in_changes_between_members_as_percent_of_their_mean_size": 64.0}, "CCSD(T) on a cluster against r²SCAN+rVV10": {"on_each_member's_sign": {"agree": 3, "disagree": 0}, "on_each_pair's_order": {"agree": 2, "disagree": 0, "too_close_to_tell": 1}, "mean_difference": -0.17, "mean_absolute_difference_as_percent_of_the_mean_size": 9.3, "mean_absolute_difference_in_changes_between_members_as_percent_of_their_mean_size": 34.0}, "RPBE against r²SCAN+rVV10": {"on_each_member's_sign": {"agree": 3, "disagree": 0}, "on_each_pair's_order": {"agree": 3, "disagree": 0}, "mean_difference": -0.227, "mean_absolute_difference_as_percent_of_the_mean_size": 14.6, "mean_absolute_difference_in_changes_between_members_as_percent_of_their_mean_size": 108.0}, "ωB97M-V on a cluster against r²SCAN+rVV10": {"on_each_member's_sign": {"agree": 3, "disagree": 0}, "on_each_pair's_order": {"agree": 3, "disagree": 0}, "mean_difference": -0.103, "mean_absolute_difference_as_percent_of_the_mean_size": 5.7, "mean_absolute_difference_in_changes_between_members_as_percent_of_their_mean_size": 26.0}}}, {"quantity": "the saddle's energy from the gas, in eV", "methods_and_checks": ["Plane-wave PAW DFT on slabs in VASP 6.6.1, with no zero-point terms. A learned potential proposed the structures, r²SCAN+rVV10 converged them, and any other method is a single point on those. Where 17 saddles from the same search were set against experiments, mostly for small molecules on silicon and metals, r²SCAN+rVV10's energy from the gas was off by 0.38 eV on average (70% of their mean size), and too low in 16. Against seven measured activation energies of eliminations from silanes, halodisilanes and germanes in the gas, r²SCAN+rVV10 with zero-point terms was off by 0.18 eV on average (8%), and missed our mark on the changes between like reactions (0.28 eV off, or about 100% of their mean size). On those molecules ωB97M-V (7%) and CCSD(T) (5%) met our marks. The highest step of one atom's removal didn't predict the measured activation energies of eight whole etches of Si and SiO₂, and missed our mark. Three of those, all by halogens or their atoms, had a stage for which no path to a stable product was found, and the other five were off by 0.8 eV on average (about 80%). These checks, and any counts of repeated searches, are from calculations in our DFT code, another code. The quickest 26 of 28 steps that were searched afresh in both codes had the same sort of outcome, though in one a search found only a part of the path. Their r²SCAN+rVV10 barriers and other energies differed by a mean 0.018 eV (under 2%), and by at most 0.05 eV but for two reaction energies (0.13 and 0.28 eV), whose searches probably found different products. The other 2 weren't compared. RPBE has no dispersion term, so can put a state that dispersion binds, as it does a large adsorbed molecule, far too high. The methods' agreement is therefore also counted without it. A value “on a cluster” is a hybrid's on the slab, corrected to the named method on a cluster that is cut from it, and so isn't independent of that hybrid's."], "members": [{"member": "0, (*O)₃SiF, bond to *O (a back bond)", "note": "Its own record lists a doubt. In its adsorbed complex a proton is shared or has passed to a base.", "r²SCAN+rVV10": -0.35, "CCSD(T) on a cluster": 0.08, "HSE06-D3(BJ)": -0.03, "rev-vdW-DF2": -0.16, "RPBE": 0.92, "ωB97M-V on a cluster": -0.05}, {"member": "1, (*O)₂SiF₂, bond to *O (a back bond)", "note": "Its own record lists a doubt. In its adsorbed complex a proton is shared or has passed to a base.", "r²SCAN+rVV10": -0.76, "CCSD(T) on a cluster": -0.37, "HSE06-D3(BJ)": -0.47, "rev-vdW-DF2": -0.62, "RPBE": 0.19, "ωB97M-V on a cluster": -0.47}, {"member": "2, (*O)SiF₃, bond to *O (a back bond)", "note": "Its own record lists a doubt. In its adsorbed complex a proton is shared or has passed to a base.", "r²SCAN+rVV10": -0.42, "CCSD(T) on a cluster": -0.02, "HSE06-D3(BJ)": -0.13, "rev-vdW-DF2": -0.29, "RPBE": 0.62, "ωB97M-V on a cluster": -0.18}], "agreement": {"margin": 0.03, "all methods but CCSD(T) on a cluster and RPBE and ωB97M-V on a cluster": {"on_each_member's_sign": {"agree": 2, "disagree": 0, "too_close_to_tell": 1}, "on_each_pair's_order": {"agree": 3, "disagree": 0}}, "all methods": {"on_each_member's_sign": {"agree": 0, "disagree": 3}, "on_each_pair's_order": {"agree": 3, "disagree": 0}}, "HSE06-D3(BJ) against r²SCAN+rVV10": {"on_each_member's_sign": {"agree": 2, "disagree": 0, "too_close_to_tell": 1}, "on_each_pair's_order": {"agree": 3, "disagree": 0}, "mean_difference": 0.3, "mean_absolute_difference_as_percent_of_the_mean_size": 58.8, "mean_absolute_difference_in_changes_between_members_as_percent_of_their_mean_size": 7.3}, "rev-vdW-DF2 against r²SCAN+rVV10": {"on_each_member's_sign": {"agree": 3, "disagree": 0}, "on_each_pair's_order": {"agree": 3, "disagree": 0}, "mean_difference": 0.153, "mean_absolute_difference_as_percent_of_the_mean_size": 30.1, "mean_absolute_difference_in_changes_between_members_as_percent_of_their_mean_size": 14.6}, "CCSD(T) on a cluster against r²SCAN+rVV10": {"on_each_member's_sign": {"agree": 1, "disagree": 1, "too_close_to_tell": 1}, "on_each_pair's_order": {"agree": 3, "disagree": 0}, "mean_difference": 0.407, "mean_absolute_difference_as_percent_of_the_mean_size": 79.7, "mean_absolute_difference_in_changes_between_members_as_percent_of_their_mean_size": 9.8}, "RPBE against r²SCAN+rVV10": {"on_each_member's_sign": {"agree": 0, "disagree": 3}, "on_each_pair's_order": {"agree": 3, "disagree": 0}, "mean_difference": 1.09, "mean_absolute_difference_as_percent_of_the_mean_size": 213.1, "mean_absolute_difference_in_changes_between_members_as_percent_of_their_mean_size": 78.0}, "ωB97M-V on a cluster against r²SCAN+rVV10": {"on_each_member's_sign": {"agree": 3, "disagree": 0}, "on_each_pair's_order": {"agree": 3, "disagree": 0}, "mean_difference": 0.277, "mean_absolute_difference_as_percent_of_the_mean_size": 54.2, "mean_absolute_difference_in_changes_between_members_as_percent_of_their_mean_size": 14.6}}}, {"quantity": "the adsorption energy, in eV", "methods_and_checks": ["Plane-wave PAW DFT on slabs in VASP 6.6.1, with no zero-point terms. A learned potential proposed the structures, r²SCAN+rVV10 converged them, and any other method is a single point on those. Where 17 saddles from the same search were set against experiments, mostly for small molecules on silicon and metals, r²SCAN+rVV10's energy from the gas was off by 0.38 eV on average (70% of their mean size), and too low in 16. Against seven measured activation energies of eliminations from silanes, halodisilanes and germanes in the gas, r²SCAN+rVV10 with zero-point terms was off by 0.18 eV on average (8%), and missed our mark on the changes between like reactions (0.28 eV off, or about 100% of their mean size). On those molecules ωB97M-V (7%) and CCSD(T) (5%) met our marks. The highest step of one atom's removal didn't predict the measured activation energies of eight whole etches of Si and SiO₂, and missed our mark. Three of those, all by halogens or their atoms, had a stage for which no path to a stable product was found, and the other five were off by 0.8 eV on average (about 80%). These checks, and any counts of repeated searches, are from calculations in our DFT code, another code. The quickest 26 of 28 steps that were searched afresh in both codes had the same sort of outcome, though in one a search found only a part of the path. Their r²SCAN+rVV10 barriers and other energies differed by a mean 0.018 eV (under 2%), and by at most 0.05 eV but for two reaction energies (0.13 and 0.28 eV), whose searches probably found different products. The other 2 weren't compared. RPBE has no dispersion term, so can put a state that dispersion binds, as it does a large adsorbed molecule, far too high. The methods' agreement is therefore also counted without it. A value “on a cluster” is a hybrid's on the slab, corrected to the named method on a cluster that is cut from it, and so isn't independent of that hybrid's."], "members": [{"member": "0, (*O)₃SiF, bond to *O (a back bond)", "note": "Its own record lists a doubt. In its adsorbed complex a proton is shared or has passed to a base.", "r²SCAN+rVV10": -2.1, "CCSD(T) on a cluster": -1.81, "HSE06-D3(BJ)": -1.98, "rev-vdW-DF2": -2.05, "RPBE": -1.26, "ωB97M-V on a cluster": -1.91}, {"member": "1, (*O)₂SiF₂, bond to *O (a back bond)", "note": "Its own record lists a doubt. In its adsorbed complex a proton is shared or has passed to a base.", "r²SCAN+rVV10": -1.79, "CCSD(T) on a cluster": -1.47, "HSE06-D3(BJ)": -1.65, "rev-vdW-DF2": -1.72, "RPBE": -0.95, "ωB97M-V on a cluster": -1.57}, {"member": "2, (*O)SiF₃, bond to *O (a back bond)", "note": "Its own record lists a doubt. In its adsorbed complex a proton is shared or has passed to a base.", "r²SCAN+rVV10": -1.81, "CCSD(T) on a cluster": -1.5, "HSE06-D3(BJ)": -1.67, "rev-vdW-DF2": -1.71, "RPBE": -0.86, "ωB97M-V on a cluster": -1.61}], "agreement": {"margin": 0.03, "all methods but CCSD(T) on a cluster and RPBE and ωB97M-V on a cluster": {"on_each_member's_sign": {"agree": 3, "disagree": 0}, "on_each_pair's_order": {"agree": 2, "disagree": 0, "too_close_to_tell": 1}}, "all methods": {"on_each_member's_sign": {"agree": 3, "disagree": 0}, "on_each_pair's_order": {"agree": 2, "disagree": 1}}, "HSE06-D3(BJ) against r²SCAN+rVV10": {"on_each_member's_sign": {"agree": 3, "disagree": 0}, "on_each_pair's_order": {"agree": 2, "disagree": 0, "too_close_to_tell": 1}, "mean_difference": 0.133, "mean_absolute_difference_as_percent_of_the_mean_size": 7.0, "mean_absolute_difference_in_changes_between_members_as_percent_of_their_mean_size": 6.5}, "rev-vdW-DF2 against r²SCAN+rVV10": {"on_each_member's_sign": {"agree": 3, "disagree": 0}, "on_each_pair's_order": {"agree": 2, "disagree": 0, "too_close_to_tell": 1}, "mean_difference": 0.0733, "mean_absolute_difference_as_percent_of_the_mean_size": 3.9, "mean_absolute_difference_in_changes_between_members_as_percent_of_their_mean_size": 16.1}, "CCSD(T) on a cluster against r²SCAN+rVV10": {"on_each_member's_sign": {"agree": 3, "disagree": 0}, "on_each_pair's_order": {"agree": 2, "disagree": 0, "too_close_to_tell": 1}, "mean_difference": 0.307, "mean_absolute_difference_as_percent_of_the_mean_size": 16.1, "mean_absolute_difference_in_changes_between_members_as_percent_of_their_mean_size": 9.7}, "RPBE against r²SCAN+rVV10": {"on_each_member's_sign": {"agree": 3, "disagree": 0}, "on_each_pair's_order": {"agree": 2, "disagree": 0, "too_close_to_tell": 1}, "mean_difference": 0.877, "mean_absolute_difference_as_percent_of_the_mean_size": 46.1, "mean_absolute_difference_in_changes_between_members_as_percent_of_their_mean_size": 35.5}, "ωB97M-V on a cluster against r²SCAN+rVV10": {"on_each_member's_sign": {"agree": 3, "disagree": 0}, "on_each_pair's_order": {"agree": 2, "disagree": 0, "too_close_to_tell": 1}, "mean_difference": 0.203, "mean_absolute_difference_as_percent_of_the_mean_size": 10.7, "mean_absolute_difference_in_changes_between_members_as_percent_of_their_mean_size": 9.7}}}, {"quantity": "the reaction energy, in eV", "methods_and_checks": ["Plane-wave PAW DFT on slabs in VASP 6.6.1, with no zero-point terms. A learned potential proposed the structures, r²SCAN+rVV10 converged them, and any other method is a single point on those. Where 17 saddles from the same search were set against experiments, mostly for small molecules on silicon and metals, r²SCAN+rVV10's energy from the gas was off by 0.38 eV on average (70% of their mean size), and too low in 16. Against seven measured activation energies of eliminations from silanes, halodisilanes and germanes in the gas, r²SCAN+rVV10 with zero-point terms was off by 0.18 eV on average (8%), and missed our mark on the changes between like reactions (0.28 eV off, or about 100% of their mean size). On those molecules ωB97M-V (7%) and CCSD(T) (5%) met our marks. The highest step of one atom's removal didn't predict the measured activation energies of eight whole etches of Si and SiO₂, and missed our mark. Three of those, all by halogens or their atoms, had a stage for which no path to a stable product was found, and the other five were off by 0.8 eV on average (about 80%). These checks, and any counts of repeated searches, are from calculations in our DFT code, another code. The quickest 26 of 28 steps that were searched afresh in both codes had the same sort of outcome, though in one a search found only a part of the path. Their r²SCAN+rVV10 barriers and other energies differed by a mean 0.018 eV (under 2%), and by at most 0.05 eV but for two reaction energies (0.13 and 0.28 eV), whose searches probably found different products. The other 2 weren't compared. RPBE has no dispersion term, so can put a state that dispersion binds, as it does a large adsorbed molecule, far too high. The methods' agreement is therefore also counted without it. A value “on a cluster” is a hybrid's on the slab, corrected to the named method on a cluster that is cut from it, and so isn't independent of that hybrid's."], "members": [{"member": "0, (*O)₃SiF, bond to *O (a back bond)", "note": "Its own record lists a doubt. In its adsorbed complex a proton is shared or has passed to a base. It's to the lowest product found, which is at another bond or site than the path. The path's own is +0.02 eV in r²SCAN+rVV10.", "r²SCAN+rVV10": -0.42, "HSE06-D3(BJ)": -0.27, "rev-vdW-DF2": -0.3, "RPBE": -0.09}, {"member": "1, (*O)₂SiF₂, bond to *O (a back bond)", "note": "Its own record lists a doubt. In its adsorbed complex a proton is shared or has passed to a base. It's to the lowest product found, which is at another bond or site than the path. The path's own is -0.17 eV in r²SCAN+rVV10.", "r²SCAN+rVV10": -0.63, "HSE06-D3(BJ)": -0.48, "rev-vdW-DF2": -0.56, "RPBE": -0.34}, {"member": "2, (*O)SiF₃, bond to *O (a back bond)", "note": "Its own record lists a doubt. In its adsorbed complex a proton is shared or has passed to a base. It's to the lowest product found. The path's own is -0.07 eV in r²SCAN+rVV10.", "r²SCAN+rVV10": -0.25, "HSE06-D3(BJ)": -0.24, "rev-vdW-DF2": -0.32, "RPBE": -0.84}], "agreement": {"margin": 0.03, "all methods but RPBE": {"on_each_member's_sign": {"agree": 3, "disagree": 0}, "on_each_pair's_order": {"agree": 2, "disagree": 0, "too_close_to_tell": 1}}, "all methods": {"on_each_member's_sign": {"agree": 3, "disagree": 0}, "on_each_pair's_order": {"agree": 1, "disagree": 2}}, "HSE06-D3(BJ) against r²SCAN+rVV10": {"on_each_member's_sign": {"agree": 3, "disagree": 0}, "on_each_pair's_order": {"agree": 2, "disagree": 0, "too_close_to_tell": 1}, "mean_difference": 0.103, "mean_absolute_difference_as_percent_of_the_mean_size": 23.8, "mean_absolute_difference_in_changes_between_members_as_percent_of_their_mean_size": 36.8}, "rev-vdW-DF2 against r²SCAN+rVV10": {"on_each_member's_sign": {"agree": 3, "disagree": 0}, "on_each_pair's_order": {"agree": 2, "disagree": 0, "too_close_to_tell": 1}, "mean_difference": 0.04, "mean_absolute_difference_as_percent_of_the_mean_size": 20.0, "mean_absolute_difference_in_changes_between_members_as_percent_of_their_mean_size": 50.0}, "RPBE against r²SCAN+rVV10": {"on_each_member's_sign": {"agree": 3, "disagree": 0}, "on_each_pair's_order": {"agree": 1, "disagree": 2}, "mean_difference": 0.01, "mean_absolute_difference_as_percent_of_the_mean_size": 93.1, "mean_absolute_difference_in_changes_between_members_as_percent_of_their_mean_size": 242.1}}}]}